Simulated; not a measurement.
{"formula": "Ba3GeO", "space_group": "Pnma", "property": "vacancy", "of": {"defect": "O vacancy", "charge": 0}, "method": {"name": "r²SCAN+rVV10 supercell, relaxed in a fixed cell", "program": "dft", "known_error": "In 25 pure metals the vacancy's energy was 0.3 eV from the measured one on average and up to 1.1 eV off, and O's in twelve oxides 0.8 eV and up to 1.9; no alloy or metallic compound was checked, and of magnetic compounds only two oxides, whose O vacancies were 0.3 and 0.9 eV too high."}, "notes": ["It is in a supercell of 60 atoms that repeats every 10.7 Å.", "In the compound the chemical potential of O is at most its element's, and wherever it is lower, the vacancy costs less by as much.", "This functional tends to spread electrons that may really be localised, with a distortion and a deep level, and no starting structure was made to localise one.", "Only the neutral defect was calculated, though in a crystal with a gap a charged one may cost less."], "caution": "Some of these results are doubtful; see the notes after them.", "values": {"formation_energy_with_its_atom_put_in_its_element_eV": 6.59, "the_same_with_no_atom_moved_eV": 6.84, "element_as": "O₂ molecules", "change_of_net_moment_muB": 0.1}, "structure": {"cell": {"a": 7.582, "b": 10.701, "c": 7.513}, "sites": [["Ba", "4c", 0.0147, 0.25, 0.0733], ["Ba", "8d", 0.2171, 0.0381, 0.7162], ["Ge", "4c", 0.4706, 0.25, 0.9903], ["O", "4a", 0, 0, 0]], "relaxed_in": "r²SCAN+rVV10", "starting_structure": "a calculated one from the Materials Project"}, "ground_state": {"method": "r²SCAN+rVV10", "program": "dft", "energy_above_hull_meV_per_atom": 0, "magnetic_order": "none"}, "notes_on_the_results": {"notes": ["Relaxing moves the nearest atoms: 6 Ba by 0.13 Å outwards on average.", "The crystal's gap in r²SCAN+rVV10 is 0.44 eV, and the vacancy leaves 2.0 electrons in the conduction band or near it. Electrons or holes crowd the band of so small a cell, and an estimate of that, 0.04 eV, has been taken off the energy. Even so, the vacancy's energy can lie 0.5 eV from a lone one's.", "A learned potential (PET-OMat) gave DFT its first guess, and found no other low minimum by pushing the atoms around this vacancy.", "The remaining notes are on the crystal's structure and ground state.", "In r²SCAN+rVV10, a gap as narrow as this crystal's is often half the real one, or less."]}, "run_times": {"this_property": ["The learned potential PET-OMat, relaxations of a supercell with a vacancy (59 atoms, 1 defect position): 30 s on 16 vCPUs (AMD EPYC).", "r²SCAN+rVV10 relaxation in a fixed cell, 3 runs (9 k-points): from 3.3 min (59 atoms, 4 steps) to 4.5 min (60 atoms, 3 steps) on 16 vCPUs, summing to 12 min.", "r²SCAN+rVV10 single point, 5 runs: from 52 s (20 atoms, 72 k-points) to 9.8 min (59 atoms, 24 k-points, spin-polarised) on 16 vCPUs, summing to 16 min.", "r²SCAN+rVV10 single point (20 atoms, 3×3×3 k-mesh): 32 s on 4 vCPUs (Intel Xeon).", "Together these used 7.5 vCPU-hours.", "Its runs, timed or not, include those on the perfect crystal, but not any shared ones behind its element's energy."]}}